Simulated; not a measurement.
{"formula": "GdTa3O9", "space_group": "C2/m", "property": "effective masses", "method": {"name": "r²SCAN without spin–orbit coupling or phonons, as the bare bands' conductivity masses, averaged over each edge's carriers at 300 K", "program": "The DFT code and BoltzTraP2 26.3.1", "known_error": "We have no test on magnets, whose masses depend strongly on the functional."}, "notes": ["A carrier's mass is the harmonic mean over directions.", "The distance to the next band is the least at one k-point, among the states within 0.1 eV of the edge.", "The moments are held in their order, which a real crystal may have lost at 300 K. Another order, even of nearly the same energy, can halve or double a heavy mass.", "Coordinates of k are in the reciprocal axes of the conventional cell.", "The remaining notes are on the crystal's structure and ground state.", "The gap in r²SCAN is typically 20 to 30% too narrow, by our tests.", "r²SCAN can choose the wrong magnetic order, or give one to a crystal that really has none."], "caution": "The crystal's structure or ground state is in some doubt; see the notes after the results.", "structure": {"cell": {"a": 12.458, "b": 7.551, "c": 6.496, "beta": 94.52}, "sites": [["Gd", "4i", 0.2324, 0, 0.5532], ["Ta", "4e", 0.25, 0.25, 0], ["Ta", "8j", 0.034, 0.2478, 0.2634], ["O", "4i", 0.0417, 0, 0.211], ["O", "4i", 0.2274, 0, 0.9182], ["O", "4i", 0.4265, 0, 0.689], ["O", "8j", 0.0901, 0.214, 0.5697], ["O", "8j", 0.0917, 0.2895, 0.953], ["O", "8j", 0.2086, 0.2129, 0.2823]], "relaxed_in": "r²SCAN", "starting_structure": "a calculated one from the Alexandria database"}, "values": {"electron_mass_mₑ": 0.82, "electron_masses_by_direction_mₑ": {"along b": 0.47, "at 2° from a": 0.75, "at 2° from the normal to the ab plane": 6.0}, "electron_density_of_states_mass_mₑ": 1.1, "effective_density_of_conduction_states_at_300_K_per_cm3": 3.1e+19, "conduction_bottom_at": "zone-boundary point k = (1, 0, −0.5)", "distance_to_the_next_conduction_band_of_its_spin_eV": 0.38, "hole_mass_mₑ": 1.7, "hole_masses_by_direction_mₑ": {"at 3° from [101]": 0.75, "along b": 4.5, "at 27° from c": 6.2}, "hole_density_of_states_mass_mₑ": 2.6, "effective_density_of_valence_states_at_300_K_per_cm3": 1e+20, "valence_top_at": "Γ", "distance_to_the_next_valence_band_of_its_spin_eV": 0.22}, "ground_state": {"method": "r²SCAN", "program": "dft", "energy_above_hull_meV_per_atom": 14, "magnetic_order": "antiferromagnetic"}, "notes_on_the_results": {"notes": ["The remaining notes are on the crystal's structure and ground state.", "The crystal lies 14 meV per atom above another structure of this formula, one from the Materials Project in space group P2_1/m."]}, "run_times": {"this_property": ["r²SCAN single point with band energies, 5 runs (26 atoms, 120 k-points, spin-polarised): from 62 s (bands at 57 k-points) to 2.9 min (bands at 320 k-points) on 16 vCPUs (AMD EPYC), summing to 11 min.", "BoltzTraP2, band interpolation and Boltzmann transport (26 atoms, 10 bands, 567 irreducible k-points): 7 s on 4 vCPUs (Intel Xeon).", "Together these used 3.0 vCPU-hours."]}}